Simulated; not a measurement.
{"material": "amorphous Ta₀.₆Si₀.₄O₂.₃ on 4H-SiC", "family": "amorphous insulators on GaN and silicon carbide", "design": {"channel": "4H-SiC", "host": "Ta", "guest": "Si", "share": 0.4, "nitrogen": 0}, "what": "one periodic stack of amorphous Ta₀.₆Si₀.₄O₂.₃ and 4H-SiC(0001), with two interfaces", "formula": "Ta18C120H24O81Si132", "method": "Quenched from the melt with the learned potential PET-MAD, and partly relaxed in r²SCAN with the channel's inner planes held. The barriers use this stack's line-up, HSE06 edges for the channel, and dielectric-dependent PBE0 edges for the vibrating glass. The channel is two mirrored halves, whose backs are capped with hydrogen and face each other across a gap.", "check_against_measurements": {"summary": "Barriers for holes were compared with 18 photoemission values from three groups, mostly of simple oxides on GaN. A change of insulator within one group's values was 0.63 eV off, against 1.03 eV for predicting no change, but among the metal oxides alone it was hardly better than predicting no change. Barriers for electrons failed the same check (1.6 eV off, no better than no change), and oxynitrides, the interface's own dipole and the other properties are unchecked.", "properties": {"barrier for holes": {"bar": "missed, with an error in a change of 0.63 eV, where 0.5 was allowed and predicting no change gives 1.03", "least_change_taken_as_resolved": "0.65 eV"}}, "failed": {"barrier for electrons": "an error in a change of 1.63 eV, against a bar of 0.50 and 1.60 for predicting no change"}}, "known_limit": "Against 12 measured cases on GaN and SiC, ten of this method's conduction edges were within about 0.8 eV, as often high as low. MgO's was about 3 eV too low, and that of an oxide of Al and Ti 1.5 eV too high. So a change in the barrier for electrons between insulators was no better than predicting none.", "caveats": ["By our own rule, a cell is partly crystallised if its cations' strongest Bragg peak is over half a perfect crystal's. Glassy ones have 0.15 to 0.4 of it, and some lie between.", "The hybrid's gaps of these glasses can miss those of real films by about 2 eV either way. Silica's is 9.9 eV against a measured 8.9 (Afanas'ev and Stesmans, 2000), and MgO's barriers on GaN are 2.3 eV for holes and 0.1 for electrons, against a measured 1.2 and 2.8 (Supardan and colleagues, 2019)."], "quench_ps": 13.8, "partly_crystallised": false, "strongest_bragg_peak_of_the_cations": 0.258, "barriers_ev": {"electrons": 1.162, "holes": 2.082}, "r2scan_gap_at_one_k_point_ev": 2.602, "largest_force_left_ev_angstrom": 0.041, "structure_from_learned_potential": {"lattice_angstrom": [[9.228, 5.328, 0.0], [-9.228, 5.328, 0.0], [0.0, 0.0, 46.212]], "sites_fractional": [["Si", 0.0022, 0.5016, 0.5918], ["Si", 0.1672, 0.8321, 0.5903], ["Si", 0.9995, 0.9926, 0.5943], ["Si", 0.1655, 0.3328, 0.5938], ["Si", 0.3295, 0.669, 0.5941], ["Si", 0.3296, 0.1668, 0.595], ["Si", 0.5073, 0.5156, 0.5973], ["Si", 0.6674, 0.835, 0.5922], ["Si", 0.4984, 0.9994, 0.5931], ["Si", 0.6654, 0.3345, 0.5928], ["Si", 0.8339, 0.6671, 0.5902], ["Si", 0.8362, 0.1722, 0.5937], ["C", 0.1664, 0.666, 0.5778], ["C", 0.3345, 0.0039, 0.5796], ["C", 0.1635, 0.1641, 0.5808], ["C", 0.3343, 0.502, 0.5817], ["C", 0.4985, 0.8334, 0.5797], ["C", 0.4982, 0.3382, 0.5823], ["C", 0.6681, 0.6695, 0.5785], ["C", 0.837, 0.0033, 0.5809], ["C", 0.6665, 0.1673, 0.5802], ["C", 0.8326, 0.4982, 0.5791], ["C", 0.0007, 0.8338, 0.578], ["C", 0.0017, 0.3348, 0.579], ["Si", 0.1668, 0.6661, 0.5378], ["Si", 0.3339, 0.0013, 0.5386], ["Si", 0.1657, 0.1658, 0.5392], ["Si", 0.3338, 0.5005, 0.5397], ["Si", 0.4992, 0.833, 0.5387], ["Si", 0.4991, 0.3347, 0.5398], ["Si", 0.6659, 0.6665, 0.5383], ["Si", 0.8347, 0.0009, 0.5391], ["Si", 0.6666, 0.1667, 0.5388], ["Si", 0.8331, 0.4992, 0.5382], ["Si", 0.0, 0.8341, 0.5378], ["Si", 0.0006, 0.3336, 0.5385], ["C", 0.1667, 0.5, 0.525], ["C", 0.3333, 0.8333, 0.525], ["C", 0.1667, 1.0, 0.525], ["C", 0.3333, 0.3333, 0.525], ["C", 0.5, 0.6667, 0.525], ["C", 0.5, 0.1667, 0.525], ["C", 0.6667, 0.5, 0.525], ["C", 0.8333, 0.8333, 0.525], ["C", 0.6667, 1.0, 0.525], ["C", 0.8333, 0.3333, 0.525], ["C", 0.0, 0.6667, 0.525], ["C", 0.0, 0.1667, 0.525], ["Si", 0.1667, 0.5, 0.484], ["Si", 0.3333, 0.8333, 0.484], ["Si", 0.1667, 1.0, 0.484], ["Si", 0.3333, 0.3333, 0.484], ["Si", 0.5, 0.6667, 0.484], ["Si", 0.5, 0.1667, 0.484], ["Si", 0.6667, 0.5, 0.484], ["Si", 0.8333, 0.8333, 0.484], ["Si", 0.6667, 1.0, 0.484], ["Si", 0.8333, 0.3333, 0.484], ["Si", 0.0, 0.6667, 0.484], ["Si", 0.0, 0.1667, 0.484], ["C", 0.1667, 0.6667, 0.4704], ["C", 0.3333, 0.0, 0.4704], ["C", 0.1667, 0.1667, 0.4704], ["C", 0.3333, 0.5, 0.4704], ["C", 0.5, 0.8333, 0.4704], ["C", 0.5, 0.3333, 0.4704], ["C", 0.6667, 0.6667, 0.4704], ["C", 0.8333, 0.0, 0.4704], ["C", 0.6667, 0.1667, 0.4704], ["C", 0.8333, 0.5, 0.4704], ["C", 0.0, 0.8333, 0.4704], ["C", 0.0, 0.3333, 0.4704], ["Si", 0.1667, 0.6667, 0.4295], ["Si", 0.3333, 0.0, 0.4295], ["Si", 0.1667, 0.1667, 0.4295], ["Si", 0.3333, 0.5, 0.4295], ["Si", 0.5, 0.8333, 0.4295], ["Si", 0.5, 0.3333, 0.4295], ["Si", 0.6667, 0.6667, 0.4295], ["Si", 0.8333, 0.0, 0.4295], ["Si", 0.6667, 0.1667, 0.4295], ["Si", 0.8333, 0.5, 0.4295], ["Si", 0.0, 0.8333, 0.4295], ["Si", 0.0, 0.3333, 0.4295], ["C", 1.0, 0.5, 0.4161], ["C", 0.1667, 0.8333, 0.4161], ["C", 0.0, 0.0, 0.4161], ["C", 0.1667, 0.3333, 0.4161], ["C", 0.3333, 0.6667, 0.4161], ["C", 0.3333, 0.1667, 0.4161], ["C", 0.5, 0.5, 0.4161], ["C", 0.6667, 0.8333, 0.4161], ["C", 0.5, 1.0, 0.4161], ["C", 0.6667, 0.3333, 0.4161], ["C", 0.8333, 0.6667, 0.4161], ["C", 0.8333, 0.1667, 0.4161], ["Si", 1.0, 0.5, 0.3751], ["Si", 0.1667, 0.8333, 0.3751], ["Si", 0.0, 0.0, 0.3751], ["Si", 0.1667, 0.3333, 0.3751], ["Si", 0.3333, 0.6667, 0.3751], ["Si", 0.3333, 0.1667, 0.3751], ["Si", 0.5, 0.5, 0.3751], ["Si", 0.6667, 0.8333, 0.3751], ["Si", 0.5, 1.0, 0.3751], ["Si", 0.6667, 0.3333, 0.3751], ["Si", 0.8333, 0.6667, 0.3751], ["Si", 0.8333, 0.1667, 0.3751], ["C", 0.1667, 0.6667, 0.3614], ["C", 0.3333, 0.0, 0.3614], ["C", 0.1667, 0.1667, 0.3614], ["C", 0.3333, 0.5, 0.3614], ["C", 0.5, 0.8333, 0.3614], ["C", 0.5, 0.3333, 0.3614], ["C", 0.6667, 0.6667, 0.3614], ["C", 0.8333, 0.0, 0.3614], ["C", 0.6667, 0.1667, 0.3614], ["C", 0.8333, 0.5, 0.3614], ["C", 0.0, 0.8333, 0.3614], ["C", 0.0, 0.3333, 0.3614], ["H", 0.1667, 0.6667, 0.3383], ["H", 0.3333, 0.0, 0.3383], ["H", 0.1667, 0.1667, 0.3383], ["H", 0.3333, 0.5, 0.3383], ["H", 0.5, 0.8333, 0.3383], ["H", 0.5, 0.3333, 0.3383], ["H", 0.6667, 0.6667, 0.3383], ["H", 0.8333, 0.0, 0.3383], ["H", 0.6667, 0.1667, 0.3383], ["H", 0.8333, 0.5, 0.3383], ["H", 0.0, 0.8333, 0.3383], ["H", 0.0, 0.3333, 0.3383], ["Si", 0.9983, 0.5039, 0.0001], ["Si", 0.1679, 0.8382, 0.0001], ["Si", 0.0, 0.0067, 0.0002], ["Si", 0.1641, 0.336, 0.0002], ["Si", 0.3372, 0.6746, 0.9994], ["Si", 0.3325, 0.1724, 0.0001], ["Si", 0.5008, 0.497, 0.9986], ["Si", 0.6617, 0.8354, 0.0003], ["Si", 0.5014, 0.0143, 0.9995], ["Si", 0.6726, 0.3404, 0.0027], ["Si", 0.8328, 0.6767, 0.9991], ["Si", 0.8346, 0.1701, 0.002], ["C", 0.1676, 0.6694, 0.0126], ["C", 0.3319, 0.0053, 0.0136], ["C", 0.1662, 0.1711, 0.0141], ["C", 0.3348, 0.5032, 0.0117], ["C", 0.4994, 0.842, 0.0135], ["C", 0.5015, 0.3348, 0.0141], ["C", 0.6633, 0.6677, 0.0128], ["C", 0.8311, 0.0001, 0.014], ["C", 0.6701, 0.1722, 0.0146], ["C", 0.8368, 0.5111, 0.0141], ["C", 0.0005, 0.8394, 0.0128], ["C", 0.0005, 0.339, 0.0144], ["Si", 0.167, 0.667, 0.0541], ["Si", 0.333, 0.0009, 0.0544], ["Si", 0.1665, 0.1672, 0.0547], ["Si", 0.3338, 0.5005, 0.0538], ["Si", 0.4998, 0.8351, 0.0543], ["Si", 0.4999, 0.3336, 0.0547], ["Si", 0.6658, 0.6663, 0.0541], ["Si", 0.8328, 0.9996, 0.0547], ["Si", 0.667, 0.167, 0.0551], ["Si", 0.8343, 0.5026, 0.0548], ["Si", 1.0, 0.8344, 0.0542], ["Si", 0.0003, 0.3346, 0.0549], ["C", 0.1667, 0.5, 0.068], ["C", 0.3333, 0.8333, 0.068], ["C", 0.1667, 1.0, 0.068], ["C", 0.3333, 0.3333, 0.068], ["C", 0.5, 0.6667, 0.068], ["C", 0.5, 0.1667, 0.068], ["C", 0.6667, 0.5, 0.068], ["C", 0.8333, 0.8333, 0.068], ["C", 0.6667, 1.0, 0.068], ["C", 0.8333, 0.3333, 0.068], ["C", 0.0, 0.6667, 0.068], ["C", 0.0, 0.1667, 0.068], ["Si", 0.1667, 0.5, 0.109], ["Si", 0.3333, 0.8333, 0.109], ["Si", 0.1667, 1.0, 0.109], ["Si", 0.3333, 0.3333, 0.109], ["Si", 0.5, 0.6667, 0.109], ["Si", 0.5, 0.1667, 0.109], ["Si", 0.6667, 0.5, 0.109], ["Si", 0.8333, 0.8333, 0.109], ["Si", 0.6667, 1.0, 0.109], ["Si", 0.8333, 0.3333, 0.109], ["Si", 0.0, 0.6667, 0.109], ["Si", 0.0, 0.1667, 0.109], ["C", 0.1667, 0.6667, 0.1226], ["C", 0.3333, 0.0, 0.1226], ["C", 0.1667, 0.1667, 0.1226], ["C", 0.3333, 0.5, 0.1226], ["C", 0.5, 0.8333, 0.1226], ["C", 0.5, 0.3333, 0.1226], ["C", 0.6667, 0.6667, 0.1226], ["C", 0.8333, 0.0, 0.1226], ["C", 0.6667, 0.1667, 0.1226], ["C", 0.8333, 0.5, 0.1226], ["C", 0.0, 0.8333, 0.1226], ["C", 0.0, 0.3333, 0.1226], ["Si", 0.1667, 0.6667, 0.1635], ["Si", 0.3333, 0.0, 0.1635], ["Si", 0.1667, 0.1667, 0.1635], ["Si", 0.3333, 0.5, 0.1635], ["Si", 0.5, 0.8333, 0.1635], ["Si", 0.5, 0.3333, 0.1635], ["Si", 0.6667, 0.6667, 0.1635], ["Si", 0.8333, 0.0, 0.1635], ["Si", 0.6667, 0.1667, 0.1635], ["Si", 0.8333, 0.5, 0.1635], ["Si", 0.0, 0.8333, 0.1635], ["Si", 0.0, 0.3333, 0.1635], ["C", 1.0, 0.5, 0.177], ["C", 0.1667, 0.8333, 0.177], ["C", 0.0, 0.0, 0.177], ["C", 0.1667, 0.3333, 0.177], ["C", 0.3333, 0.6667, 0.177], ["C", 0.3333, 0.1667, 0.177], ["C", 0.5, 0.5, 0.177], ["C", 0.6667, 0.8333, 0.177], ["C", 0.5, 1.0, 0.177], ["C", 0.6667, 0.3333, 0.177], ["C", 0.8333, 0.6667, 0.177], ["C", 0.8333, 0.1667, 0.177], ["Si", 1.0, 0.5, 0.2179], ["Si", 0.1667, 0.8333, 0.2179], ["Si", 0.0, 0.0, 0.2179], ["Si", 0.1667, 0.3333, 0.2179], ["Si", 0.3333, 0.6667, 0.2179], ["Si", 0.3333, 0.1667, 0.2179], ["Si", 0.5, 0.5, 0.2179], ["Si", 0.6667, 0.8333, 0.2179], ["Si", 0.5, 1.0, 0.2179], ["Si", 0.6667, 0.3333, 0.2179], ["Si", 0.8333, 0.6667, 0.2179], ["Si", 0.8333, 0.1667, 0.2179], ["C", 0.1667, 0.6667, 0.2316], ["C", 0.3333, 0.0, 0.2316], ["C", 0.1667, 0.1667, 0.2316], ["C", 0.3333, 0.5, 0.2316], ["C", 0.5, 0.8333, 0.2316], ["C", 0.5, 0.3333, 0.2316], ["C", 0.6667, 0.6667, 0.2316], ["C", 0.8333, 0.0, 0.2316], ["C", 0.6667, 0.1667, 0.2316], ["C", 0.8333, 0.5, 0.2316], ["C", 0.0, 0.8333, 0.2316], ["C", 0.0, 0.3333, 0.2316], ["H", 0.1667, 0.6667, 0.2547], ["H", 0.3333, 0.0, 0.2547], ["H", 0.1667, 0.1667, 0.2547], ["H", 0.3333, 0.5, 0.2547], ["H", 0.5, 0.8333, 0.2547], ["H", 0.5, 0.3333, 0.2547], ["H", 0.6667, 0.6667, 0.2547], ["H", 0.8333, 0.0, 0.2547], ["H", 0.6667, 0.1667, 0.2547], ["H", 0.8333, 0.5, 0.2547], ["H", 0.0, 0.8333, 0.2547], ["H", 0.0, 0.3333, 0.2547], ["O", 0.0143, 0.5021, 0.6274], ["O", 0.855, 0.174, 0.9668], ["Si", 0.4553, 0.4302, 0.6973], ["O", 0.1, 0.1994, 0.7637], ["Ta", 0.6099, 0.7337, 0.663], ["O", 0.8004, 0.0222, 0.7639], ["Ta", 0.4834, 0.2699, 0.8291], ["O", 0.7436, 0.2175, 0.9206], ["O", 0.144, 0.6893, 0.9188], ["Si", 0.6129, 0.7386, 0.8912], ["Si", 0.4294, 0.3239, 0.9421], ["Ta", 0.1655, 0.6905, 0.6552], ["O", 0.8303, 0.1713, 0.8687], ["O", 0.0047, 0.9615, 0.632], ["O", 0.7586, 0.7765, 0.9094], ["O", 0.1303, 0.0052, 0.687], ["O", 0.6196, 0.1154, 0.7507], ["Si", 0.4682, 0.1203, 0.7557], ["O", 0.6538, 0.7896, 0.7103], ["O", 0.3462, 0.3434, 0.9153], ["O", 0.3019, 0.9836, 0.9191], ["O", 0.4766, 0.8958, 0.8247], ["O", 0.5421, 0.0755, 0.8819], ["O", 0.7007, 0.3583, 0.9681], ["Ta", 0.5049, 0.0782, 0.9222], ["O", 0.1482, 0.3162, 0.6296], ["O", 0.5383, 0.1165, 0.678], ["O", 0.0186, 0.0193, 0.8124], ["O", 0.8402, 0.3379, 0.6783], ["O", 0.4485, 0.2984, 0.8669], ["O", 0.5701, 0.4527, 0.8119], ["O", 0.1598, 0.8181, 0.6248], ["O", 0.9273, 0.8869, 0.7347], ["O", 0.1262, 0.7759, 0.725], ["Si", 0.8501, 0.7254, 0.9287], ["O", 0.2155, 0.4582, 0.892], ["O", 0.2711, 0.3572, 0.8408], ["Si", 0.1566, 0.995, 0.8048], ["O", 0.4622, 0.5702, 0.6836], ["O", 0.6021, 0.4192, 0.6889], ["O", 0.5379, 0.2766, 0.9269], ["O", 0.2155, 0.6391, 0.7995], ["O", 0.962, 0.4168, 0.9037], ["O", 0.744, 0.0623, 0.8138], ["Ta", 0.5944, 0.9826, 0.7828], ["O", 0.4948, 0.0024, 0.6283], ["O", 0.85, 0.1997, 0.6288], ["Ta", 0.3643, 0.426, 0.8769], ["O", 0.5308, 0.5595, 0.6315], ["O", 0.3568, 0.6914, 0.964], ["O", 0.9967, 0.0299, 0.9646], ["O", 0.0284, 0.1985, 0.6756], ["O", 0.6021, 0.1906, 0.8316], ["O", 0.3305, 0.1924, 0.965], ["O", 0.0157, 0.8419, 0.9216], ["O", 0.0672, 0.6035, 0.8516], ["O", 0.0348, 0.3239, 0.8088], ["Si", 0.9303, 0.7912, 0.6496], ["O", 0.4181, 0.9998, 0.782], ["O", 0.1691, 0.8387, 0.9654], ["Ta", 0.966, 0.1367, 0.7901], ["O", 0.3504, 0.082, 0.7308], ["O", 0.6646, 0.3372, 0.629], ["Ta", 0.2655, 0.7706, 0.8314], ["O", 0.3156, 0.8525, 0.674], ["Ta", 0.2288, 0.4742, 0.813], ["Si", 0.1607, 0.8391, 0.9305], ["O", 0.3209, 0.2896, 0.683], ["Si", 0.5019, 0.7746, 0.9439], ["Ta", 0.6398, 0.0376, 0.8515], ["O", 0.8429, 0.6708, 0.6251], ["O", 0.3038, 0.1578, 0.6305], ["Ta", 0.6613, 0.3074, 0.6683], ["O", 0.6823, 0.6402, 0.7628], ["O", 0.5293, 0.9142, 0.9262], ["Si", 0.8827, 0.2393, 0.8999], ["O", 0.1277, 0.515, 0.6749], ["O", 0.5004, 0.4714, 0.9631], ["O", 0.9815, 0.4964, 0.9642], ["O", 0.5065, 0.0536, 0.9658], ["O", 0.6714, 0.8387, 0.6268], ["O", 0.971, 0.1749, 0.9175], ["O", 0.1707, 0.8789, 0.8255], ["Ta", 0.0001, 0.336, 0.6559], ["O", 0.305, 0.6026, 0.846], ["O", 0.3023, 0.1478, 0.8128], ["Ta", 0.1706, 0.1491, 0.6612], ["Ta", 0.1359, 0.94, 0.73], ["O", 0.8039, 0.7835, 0.6702], ["Ta", 0.5173, 0.4633, 0.7707], ["Ta", 0.8286, 0.4172, 0.9366], ["O", 0.4477, 0.4314, 0.7319], ["Ta", 0.7371, 0.8272, 0.7446], ["O", 0.6369, 0.8749, 0.8718], ["O", 0.0101, 0.7212, 0.6681], ["O", 0.3119, 0.6795, 0.6291], ["O", 0.306, 0.7983, 0.8729], ["O", 0.5542, 0.8081, 0.7683], ["O", 0.8093, 0.5615, 0.9181], ["Si", 0.9944, 0.172, 0.9518], ["O", 0.8302, 0.6971, 0.9638], ["O", 0.5173, 0.2819, 0.7693], ["O", 0.567, 0.8826, 0.6714], ["O", 0.3623, 0.4829, 0.7852], ["Si", 0.4772, 0.958, 0.6621], ["O", 0.5487, 0.5925, 0.8717], ["O", 0.4893, 0.6725, 0.917], ["Ta", 0.1668, 0.6043, 0.8839], ["O", 0.1389, 0.3147, 0.9648], ["O", 0.1431, 0.9497, 0.7719], ["O", 0.6425, 0.8227, 0.965]]}, "structure_after_r2scan": {"lattice_angstrom": [[9.228, 5.328, 0.0], [-9.228, 5.328, 0.0], [0.0, 0.0, 46.212]], "sites_fractional": [["Si", 0.0021, 0.4989, 0.5919], ["Si", 0.1656, 0.8285, 0.5907], ["Si", 0.9991, 0.9902, 0.5938], ["Si", 0.1656, 0.3306, 0.5933], ["Si", 0.3291, 0.667, 0.5937], ["Si", 0.3287, 0.163, 0.5948], ["Si", 0.5067, 0.5119, 0.5964], ["Si", 0.6666, 0.8321, 0.5919], ["Si", 0.499, 0.9964, 0.593], ["Si", 0.6652, 0.3316, 0.5925], ["Si", 0.8332, 0.6642, 0.5897], ["Si", 0.8361, 0.1699, 0.5936], ["C", 0.1657, 0.6639, 0.5777], ["C", 0.334, 0.0001, 0.5799], ["C", 0.1635, 0.162, 0.5804], ["C", 0.334, 0.5, 0.5814], ["C", 0.4986, 0.8311, 0.5794], ["C", 0.4977, 0.335, 0.5822], ["C", 0.6678, 0.6673, 0.5782], ["C", 0.8362, 0.0009, 0.5809], ["C", 0.6661, 0.1647, 0.58], ["C", 0.8325, 0.4957, 0.5789], ["C", 0.0003, 0.8314, 0.5777], ["C", 0.0014, 0.3326, 0.5788], ["Si", 0.1666, 0.6657, 0.5379], ["Si", 0.3338, 0.0005, 0.5388], ["Si", 0.1656, 0.1653, 0.539], ["Si", 0.3337, 0.5002, 0.5396], ["Si", 0.4992, 0.8325, 0.5387], ["Si", 0.499, 0.334, 0.5397], ["Si", 0.6659, 0.6663, 0.5382], ["Si", 0.8346, 0.0005, 0.5391], ["Si", 0.6666, 0.1662, 0.5388], ["Si", 0.8332, 0.4987, 0.5382], ["Si", 0.0001, 0.8337, 0.5377], ["Si", 0.0004, 0.3333, 0.5384], ["C", 0.1667, 0.5, 0.525], ["C", 0.3333, 0.8333, 0.525], ["C", 0.1667, 1.0, 0.525], ["C", 0.3333, 0.3333, 0.525], ["C", 0.5, 0.6667, 0.525], ["C", 0.5, 0.1667, 0.525], ["C", 0.6667, 0.5, 0.525], ["C", 0.8333, 0.8333, 0.525], ["C", 0.6667, 1.0, 0.525], ["C", 0.8333, 0.3333, 0.525], ["C", 0.0, 0.6667, 0.525], ["C", 0.0, 0.1667, 0.525], ["Si", 0.1667, 0.5, 0.484], ["Si", 0.3333, 0.8333, 0.484], ["Si", 0.1667, 1.0, 0.484], ["Si", 0.3333, 0.3333, 0.484], ["Si", 0.5, 0.6667, 0.484], ["Si", 0.5, 0.1667, 0.484], ["Si", 0.6667, 0.5, 0.484], ["Si", 0.8333, 0.8333, 0.484], ["Si", 0.6667, 1.0, 0.484], ["Si", 0.8333, 0.3333, 0.484], ["Si", 0.0, 0.6667, 0.484], ["Si", 0.0, 0.1667, 0.484], ["C", 0.1667, 0.6667, 0.4704], ["C", 0.3333, 0.0, 0.4704], ["C", 0.1667, 0.1667, 0.4704], ["C", 0.3333, 0.5, 0.4704], ["C", 0.5, 0.8333, 0.4704], ["C", 0.5, 0.3333, 0.4704], ["C", 0.6667, 0.6667, 0.4704], ["C", 0.8333, 0.0, 0.4704], ["C", 0.6667, 0.1667, 0.4704], ["C", 0.8333, 0.5, 0.4704], ["C", 0.0, 0.8333, 0.4704], ["C", 0.0, 0.3333, 0.4704], ["Si", 0.1667, 0.6667, 0.4295], ["Si", 0.3333, 0.0, 0.4295], ["Si", 0.1667, 0.1667, 0.4295], ["Si", 0.3333, 0.5, 0.4295], ["Si", 0.5, 0.8333, 0.4295], ["Si", 0.5, 0.3333, 0.4295], ["Si", 0.6667, 0.6667, 0.4295], ["Si", 0.8333, 0.0, 0.4295], ["Si", 0.6667, 0.1667, 0.4295], ["Si", 0.8333, 0.5, 0.4295], ["Si", 0.0, 0.8333, 0.4295], ["Si", 0.0, 0.3333, 0.4295], ["C", 1.0, 0.5, 0.4161], ["C", 0.1667, 0.8333, 0.4161], ["C", 0.0, 0.0, 0.4161], ["C", 0.1667, 0.3333, 0.4161], ["C", 0.3333, 0.6667, 0.4161], ["C", 0.3333, 0.1667, 0.4161], ["C", 0.5, 0.5, 0.4161], ["C", 0.6667, 0.8333, 0.4161], ["C", 0.5, 1.0, 0.4161], ["C", 0.6667, 0.3333, 0.4161], ["C", 0.8333, 0.6667, 0.4161], ["C", 0.8333, 0.1667, 0.4161], ["Si", 1.0, 0.5, 0.3751], ["Si", 0.1667, 0.8333, 0.3751], ["Si", 0.0, 0.0, 0.3751], ["Si", 0.1667, 0.3333, 0.3751], ["Si", 0.3333, 0.6667, 0.3751], ["Si", 0.3333, 0.1667, 0.3751], ["Si", 0.5, 0.5, 0.3751], ["Si", 0.6667, 0.8333, 0.3751], ["Si", 0.5, 1.0, 0.3751], ["Si", 0.6667, 0.3333, 0.3751], ["Si", 0.8333, 0.6667, 0.3751], ["Si", 0.8333, 0.1667, 0.3751], ["C", 0.1667, 0.6667, 0.3614], ["C", 0.3333, 0.0, 0.3614], ["C", 0.1667, 0.1667, 0.3614], ["C", 0.3333, 0.5, 0.3614], ["C", 0.5, 0.8333, 0.3614], ["C", 0.5, 0.3333, 0.3614], ["C", 0.6667, 0.6667, 0.3614], ["C", 0.8333, 0.0, 0.3614], ["C", 0.6667, 0.1667, 0.3614], ["C", 0.8333, 0.5, 0.3614], ["C", 0.0, 0.8333, 0.3614], ["C", 0.0, 0.3333, 0.3614], ["H", 0.1667, 0.6667, 0.3383], ["H", 0.3333, 0.0, 0.3383], ["H", 0.1667, 0.1667, 0.3383], ["H", 0.3333, 0.5, 0.3383], ["H", 0.5, 0.8333, 0.3383], ["H", 0.5, 0.3333, 0.3383], ["H", 0.6667, 0.6667, 0.3383], ["H", 0.8333, 0.0, 0.3383], ["H", 0.6667, 0.1667, 0.3383], ["H", 0.8333, 0.5, 0.3383], ["H", 0.0, 0.8333, 0.3383], ["H", 0.0, 0.3333, 0.3383], ["Si", 0.9956, 0.4985, 0.9996], ["Si", 0.168, 0.8349, 0.0], ["Si", 0.9995, 0.0023, 0.0004], ["Si", 0.1634, 0.332, 0.9999], ["Si", 0.3364, 0.6697, 0.9992], ["Si", 0.3328, 0.1692, 0.9998], ["Si", 0.5014, 0.4934, 0.9984], ["Si", 0.6615, 0.831, 0.0003], ["Si", 0.5005, 0.009, 0.9992], ["Si", 0.6704, 0.3359, 0.0037], ["Si", 0.833, 0.672, 0.9995], ["Si", 0.8338, 0.1661, 0.0019], ["C", 0.1664, 0.6653, 0.0121], ["C", 0.3319, 0.0022, 0.0134], ["C", 0.1664, 0.1678, 0.0139], ["C", 0.3344, 0.4994, 0.0114], ["C", 0.4988, 0.8379, 0.0133], ["C", 0.5002, 0.3317, 0.0144], ["C", 0.6637, 0.6645, 0.0128], ["C", 0.8303, 0.9966, 0.0139], ["C", 0.6689, 0.1677, 0.0146], ["C", 0.8359, 0.5071, 0.0143], ["C", 0.0008, 0.8358, 0.0129], ["C", 0.9999, 0.3355, 0.0141], ["Si", 0.1666, 0.666, 0.0539], ["Si", 0.3331, 0.0005, 0.0543], ["Si", 0.1667, 0.1666, 0.0545], ["Si", 0.3336, 0.4996, 0.0536], ["Si", 0.4997, 0.8346, 0.0542], ["Si", 0.4995, 0.333, 0.0548], ["Si", 0.6657, 0.6655, 0.0541], ["Si", 0.8324, 0.9989, 0.0546], ["Si", 0.6668, 0.166, 0.055], ["Si", 0.8344, 0.5021, 0.0548], ["Si", 0.0001, 0.834, 0.0542], ["Si", 0.0002, 0.3342, 0.0547], ["C", 0.1667, 0.5, 0.068], ["C", 0.3333, 0.8333, 0.068], ["C", 0.1667, 1.0, 0.068], ["C", 0.3333, 0.3333, 0.068], ["C", 0.5, 0.6667, 0.068], ["C", 0.5, 0.1667, 0.068], ["C", 0.6667, 0.5, 0.068], ["C", 0.8333, 0.8333, 0.068], ["C", 0.6667, 1.0, 0.068], ["C", 0.8333, 0.3333, 0.068], ["C", 0.0, 0.6667, 0.068], ["C", 0.0, 0.1667, 0.068], ["Si", 0.1667, 0.5, 0.109], ["Si", 0.3333, 0.8333, 0.109], ["Si", 0.1667, 1.0, 0.109], ["Si", 0.3333, 0.3333, 0.109], ["Si", 0.5, 0.6667, 0.109], ["Si", 0.5, 0.1667, 0.109], ["Si", 0.6667, 0.5, 0.109], ["Si", 0.8333, 0.8333, 0.109], ["Si", 0.6667, 1.0, 0.109], ["Si", 0.8333, 0.3333, 0.109], ["Si", 0.0, 0.6667, 0.109], ["Si", 0.0, 0.1667, 0.109], ["C", 0.1667, 0.6667, 0.1226], ["C", 0.3333, 0.0, 0.1226], ["C", 0.1667, 0.1667, 0.1226], ["C", 0.3333, 0.5, 0.1226], ["C", 0.5, 0.8333, 0.1226], ["C", 0.5, 0.3333, 0.1226], ["C", 0.6667, 0.6667, 0.1226], ["C", 0.8333, 0.0, 0.1226], ["C", 0.6667, 0.1667, 0.1226], ["C", 0.8333, 0.5, 0.1226], ["C", 0.0, 0.8333, 0.1226], ["C", 0.0, 0.3333, 0.1226], ["Si", 0.1667, 0.6667, 0.1635], ["Si", 0.3333, 0.0, 0.1635], ["Si", 0.1667, 0.1667, 0.1635], ["Si", 0.3333, 0.5, 0.1635], ["Si", 0.5, 0.8333, 0.1635], ["Si", 0.5, 0.3333, 0.1635], ["Si", 0.6667, 0.6667, 0.1635], ["Si", 0.8333, 0.0, 0.1635], ["Si", 0.6667, 0.1667, 0.1635], ["Si", 0.8333, 0.5, 0.1635], ["Si", 0.0, 0.8333, 0.1635], ["Si", 0.0, 0.3333, 0.1635], ["C", 1.0, 0.5, 0.177], ["C", 0.1667, 0.8333, 0.177], ["C", 0.0, 0.0, 0.177], ["C", 0.1667, 0.3333, 0.177], ["C", 0.3333, 0.6667, 0.177], ["C", 0.3333, 0.1667, 0.177], ["C", 0.5, 0.5, 0.177], ["C", 0.6667, 0.8333, 0.177], ["C", 0.5, 1.0, 0.177], ["C", 0.6667, 0.3333, 0.177], ["C", 0.8333, 0.6667, 0.177], ["C", 0.8333, 0.1667, 0.177], ["Si", 1.0, 0.5, 0.2179], ["Si", 0.1667, 0.8333, 0.2179], ["Si", 0.0, 0.0, 0.2179], ["Si", 0.1667, 0.3333, 0.2179], ["Si", 0.3333, 0.6667, 0.2179], ["Si", 0.3333, 0.1667, 0.2179], ["Si", 0.5, 0.5, 0.2179], ["Si", 0.6667, 0.8333, 0.2179], ["Si", 0.5, 1.0, 0.2179], ["Si", 0.6667, 0.3333, 0.2179], ["Si", 0.8333, 0.6667, 0.2179], ["Si", 0.8333, 0.1667, 0.2179], ["C", 0.1667, 0.6667, 0.2316], ["C", 0.3333, 0.0, 0.2316], ["C", 0.1667, 0.1667, 0.2316], ["C", 0.3333, 0.5, 0.2316], ["C", 0.5, 0.8333, 0.2316], ["C", 0.5, 0.3333, 0.2316], ["C", 0.6667, 0.6667, 0.2316], ["C", 0.8333, 0.0, 0.2316], ["C", 0.6667, 0.1667, 0.2316], ["C", 0.8333, 0.5, 0.2316], ["C", 0.0, 0.8333, 0.2316], ["C", 0.0, 0.3333, 0.2316], ["H", 0.1667, 0.6667, 0.2547], ["H", 0.3333, 0.0, 0.2547], ["H", 0.1667, 0.1667, 0.2547], ["H", 0.3333, 0.5, 0.2547], ["H", 0.5, 0.8333, 0.2547], ["H", 0.5, 0.3333, 0.2547], ["H", 0.6667, 0.6667, 0.2547], ["H", 0.8333, 0.0, 0.2547], ["H", 0.6667, 0.1667, 0.2547], ["H", 0.8333, 0.5, 0.2547], ["H", 0.0, 0.8333, 0.2547], ["H", 0.0, 0.3333, 0.2547], ["O", 0.0163, 0.4975, 0.6275], ["O", 0.8538, 0.1679, 0.9665], ["Si", 0.4582, 0.4196, 0.6952], ["O", 0.1102, 0.1366, 0.7644], ["Ta", 0.6114, 0.7234, 0.6621], ["O", 0.8123, 0.9742, 0.7652], ["Ta", 0.4723, 0.232, 0.831], ["O", 0.7378, 0.1978, 0.9201], ["O", 0.1486, 0.68, 0.9194], ["Si", 0.6178, 0.7227, 0.8923], ["Si", 0.4379, 0.3202, 0.9418], ["Ta", 0.1648, 0.682, 0.6556], ["O", 0.8291, 0.1559, 0.8685], ["O", 0.0054, 0.957, 0.6316], ["O", 0.7619, 0.7679, 0.9113], ["O", 0.1368, 0.9902, 0.6873], ["O", 0.6302, 0.0562, 0.7472], ["Si", 0.4857, 0.0738, 0.7517], ["O", 0.659, 0.7633, 0.7107], ["O", 0.3607, 0.3425, 0.9142], ["O", 0.302, 0.9722, 0.9177], ["O", 0.4856, 0.8583, 0.8245], ["O", 0.5384, 0.048, 0.8815], ["O", 0.693, 0.3483, 0.9691], ["Ta", 0.5052, 0.0637, 0.9215], ["O", 0.1497, 0.3142, 0.629], ["O", 0.5478, 0.11, 0.6778], ["O", 0.0253, 0.9518, 0.8115], ["O", 0.8481, 0.3356, 0.6779], ["O", 0.4744, 0.291, 0.8691], ["O", 0.5699, 0.3932, 0.8078], ["O", 0.1511, 0.8099, 0.6252], ["O", 0.9346, 0.843, 0.7334], ["O", 0.1267, 0.7318, 0.7194], ["Si", 0.8532, 0.7136, 0.9294], ["O", 0.2161, 0.4297, 0.8888], ["O", 0.2972, 0.3052, 0.8385], ["Si", 0.1679, 0.9345, 0.8032], ["O", 0.4605, 0.5593, 0.6827], ["O", 0.6086, 0.4166, 0.6867], ["O", 0.5485, 0.2708, 0.9268], ["O", 0.2273, 0.5833, 0.7993], ["O", 0.958, 0.3983, 0.9048], ["O", 0.7518, 0.0311, 0.814], ["Ta", 0.6067, 0.9402, 0.7824], ["O", 0.4998, 0.9946, 0.6283], ["O", 0.8515, 0.1959, 0.6287], ["Ta", 0.3811, 0.4133, 0.8743], ["O", 0.5319, 0.5543, 0.6308], ["O", 0.356, 0.6813, 0.9637], ["O", 0.9954, 0.0221, 0.9648], ["O", 0.0296, 0.1857, 0.6751], ["O", 0.5939, 0.1536, 0.8315], ["O", 0.3356, 0.1892, 0.9644], ["O", 0.0174, 0.8288, 0.921], ["O", 0.0857, 0.5579, 0.8512], ["O", 0.0523, 0.266, 0.8098], ["Si", 0.9333, 0.7845, 0.6485], ["O", 0.438, 0.9688, 0.7805], ["O", 0.1721, 0.8359, 0.9652], ["Ta", 0.9787, 0.0792, 0.7911], ["O", 0.3569, 0.026, 0.7288], ["O", 0.6661, 0.3306, 0.6285], ["Ta", 0.2803, 0.7112, 0.8317], ["O", 0.3174, 0.8496, 0.6727], ["Ta", 0.2475, 0.4196, 0.8103], ["Si", 0.163, 0.8295, 0.9306], ["O", 0.3249, 0.2781, 0.681], ["Si", 0.5018, 0.7614, 0.944], ["Ta", 0.6417, 0.0141, 0.851], ["O", 0.8415, 0.6651, 0.6244], ["O", 0.3013, 0.1479, 0.63], ["Ta", 0.6686, 0.3013, 0.6676], ["O", 0.6967, 0.592, 0.7595], ["O", 0.5255, 0.8986, 0.9258], ["Si", 0.8784, 0.221, 0.9], ["O", 0.1357, 0.5073, 0.6743], ["O", 0.5055, 0.4669, 0.9629], ["O", 0.9705, 0.4831, 0.9636], ["O", 0.5051, 0.0429, 0.9651], ["O", 0.6701, 0.8337, 0.6266], ["O", 0.9684, 0.1592, 0.9176], ["O", 0.1888, 0.8209, 0.8236], ["Ta", 0.0058, 0.3285, 0.6557], ["O", 0.3483, 0.5523, 0.8418], ["O", 0.3076, 0.0915, 0.8112], ["Ta", 0.1691, 0.132, 0.6615], ["Ta", 0.1424, 0.8954, 0.7282], ["O", 0.8072, 0.7798, 0.6689], ["Ta", 0.5321, 0.414, 0.7661], ["Ta", 0.8124, 0.3966, 0.937], ["O", 0.4462, 0.4055, 0.7296], ["Ta", 0.7453, 0.7836, 0.7442], ["O", 0.643, 0.8574, 0.8725], ["O", 0.0058, 0.709, 0.6677], ["O", 0.3112, 0.6778, 0.6286], ["O", 0.3235, 0.7377, 0.8734], ["O", 0.5674, 0.7616, 0.7702], ["O", 0.8103, 0.5496, 0.9181], ["Si", 0.9932, 0.1636, 0.9521], ["O", 0.833, 0.6883, 0.9642], ["O", 0.5459, 0.2466, 0.7589], ["O", 0.5659, 0.8691, 0.6723], ["O", 0.369, 0.422, 0.7817], ["Si", 0.4819, 0.9505, 0.6621], ["O", 0.5692, 0.5779, 0.8732], ["O", 0.4907, 0.6578, 0.9173], ["Ta", 0.1593, 0.5689, 0.8875], ["O", 0.1371, 0.308, 0.9643], ["O", 0.1514, 0.8877, 0.7702], ["O", 0.6425, 0.8146, 0.965]]}, "definitions": "The barrier for holes is the channel's valence edge less the insulator's, and that for electrons is the insulator's conduction edge less the channel's. By our own rule, the glass's valence edge passes over one filled level for every 20 anions, which in oxides usually puts it 0.2 to 0.7 eV under the highest, and with nitrogen can put it further. Its conduction edge passes over up to as many empty levels that are spread over fewer than ten atoms.", "run_times": ["r²SCAN and HSE06 on the channel's crystal (8 atoms): 8 s on 16 vCPUs (Intel Xeon).", "melt, quench and vibrations of the glass with PET-MAD, 6 runs (99 atoms): 1,942 to 2,043 s each on 4 vCPUs (AMD EPYC).", "r²SCAN relaxation of the glass in the DFT code, 6 runs (99 atoms): 217 to 488 s each on 16 vCPUs (AMD EPYC, Intel Xeon).", "levels of the glass in the DFT code, once with HSE06 and twice with dielectric-dependent PBE0, 6 runs (99 atoms): 219 to 528 s each on 16 vCPUs (AMD EPYC, Intel Xeon).", "melt and quench of the insulator on the channel with PET-MAD, 10 runs (279 atoms): 925 to 2,031 s each on 16 vCPUs (AMD EPYC, Intel Xeon).", "r²SCAN relaxation of the stack in the DFT code, 10 runs (375 atoms): 217 to 557 s each on 16 vCPUs (AMD EPYC, Intel Xeon)."]}